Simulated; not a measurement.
{"formula": "Hf3Ti4TaN8", "space_group": "R-3m", "property": "orbital make-up of the electronic states", "method": {"name": "r²SCAN, with Löwdin's projections of the states", "program": "our DFT code", "known_error": "In our tests on 61 crystals, our DFT code and VASP agreed within 0.05 eV on a centre and 1 point on a share nine times in ten, but another choice of orbitals often changes a share by 10 to 60% of itself, and typically moves a centre by 0.1 eV, or by 0.3 for an early metal's d and 0.7 for a metal's p."}, "notes": ["Our DFT code projects the states on free atoms' orbitals, made orthogonal by Löwdin's method, and our own script averages over energy, so counts and shares are approximate.", "A shell's centre is the mean energy of the middle 80% of its filled states, over all its element's atoms, and its marks are the means around their 10% and 90% points. Its count includes its share of the bonds, so a formally empty shell has one too.", "What a shell has below the lowest energy that is counted, as in the 2s bands of N, O and F, is left out, so its count can be short.", "Energies are from the Fermi level, and states are counted down to −12 eV. A shell may have gaps between its marks, so its centre is a mean and needn't be a level. Weight in a distant band can pull a mark far out, and the centre too.", "Densities of states are of both spins, and are converged to about 5%, except beside narrow peaks and in dips. Those at the Fermi level are averaged over about 0.1 eV, so beside a steep edge they take in its tail.", "The rest of the states lies in shells that aren't named, such as most elements' outer s, or in no orbital, as between the atoms. Most metals' empty p shells aren't projected on, so their neighbours' counts and shares take in part of that weight.", "These states are calculated without spin–orbit coupling, which would split Hf 5d and Ta 5d."], "structure": {"cell": {"a": 6.201, "c": 15.083}, "sites": [["Hf", "9d", 0.5, 0, 0.5], ["Ti", "3a", 0, 0, 0], ["Ti", "9e", 0.5, 0, 0], ["Ta", "3b", 0, 0, 0.5], ["N", "6c", 0, 0, 0.2529], ["N", "18h", 0.1653, 0.8347, 0.586]], "relaxed_in": "r²SCAN", "starting_structure": "a calculated one from the Alexandria database"}, "values": {"filled_shells": {"Hf 5d": {"electrons_per_atom": 2.4, "centre_eV": -5.09, "lower_mark_eV": -7.7, "upper_mark_eV": -0.8}, "Ti 3d": {"electrons_per_atom": 2.5, "centre_eV": -3.71, "lower_mark_eV": -6.9, "upper_mark_eV": -0.3}, "Ta 5d": {"electrons_per_atom": 3.2, "centre_eV": -4.69, "lower_mark_eV": -7.6, "upper_mark_eV": -0.5}, "N 2p": {"electrons_per_atom": 4.2, "centre_eV": -5.82, "lower_mark_eV": -7.6, "upper_mark_eV": -3.8}}, "states_at_the_fermi_level_per_eV_per_atom": 0.39, "mean_states_per_eV_per_atom_in_ranges_from_the_fermi_level": {"−1.5 to 0 eV": 0.28, "−0.3 to 0 eV": 0.37, "0 to 0.3 eV": 0.43, "0 to 1.5 eV": 0.57}, "shares_at_the_fermi_level_percent": {"Ti 3d": 59, "Hf 5d": 15, "N 2p": 14, "Ta 5d": 10, "the rest": 3}, "states_at_the_fermi_level_per_eV_per_atom_of_its_element": {"Hf 5d": 0.31, "Ti 3d": 0.93, "Ta 5d": 0.6, "N 2p": 0.11}}, "ground_state": {"method": "r²SCAN", "program": "our DFT code", "energy_above_hull_meV_per_atom": 72, "magnetic_order": "none"}, "notes_on_the_results": {"notes": ["Within 1.5 eV of the Fermi level the density of states, per eV and atom and averaged over about 0.1 eV, is highest (1.05) at the upper end of that range. Within 1.5 eV of the Fermi level it is lowest (0.17) at the lower end of that range."]}, "run_times": {"this_property": ["Our DFT code, r²SCAN single point with density of states (16 atoms, 7×7×7 k-mesh, 13×13×13 k-mesh for the density of states): 33 s on 16 vCPUs (Intel Xeon)."]}}